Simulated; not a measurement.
{"formula": "Zr2TiO6", "space_group": "P4_2/mnm", "property": "relaxed structure and formation energy", "method": {"name": "r²SCAN", "program": "dft", "known_error": "On oxides and halides in our tests, it missed measured formation enthalpies by 0.07 eV per atom and volumes by 1% on average. Its competing phases and elements may have used any of our builds. Put on one zero, their energies agreed within 0.13 meV per atom in nine of ten, but about one magnetic run in fifty ended in another state."}, "notes": ["A learned potential took the relaxation's first steps, and DFT finished it. No distortion of lower symmetry was looked for, except any that an order of spins or orbitals brings, so the crystal may be unstable against one.", "The hull is built from a list of measured and predicted phases of these elements, in the same method. Most of those were relaxed by a learned potential and then loosely by DFT, which in a few left the potential's cell as it was.", "In our tests the cohesive energies of 22 transition metals missed by 0.4 eV per atom on average, and a compound carries its elements' errors in proportion.", "A label such as O1 counts that element's sites, in the structure's order.", "The formation energy is relative to ω-Zr (lower in r²SCAN than its usual form), ω-Ti (lower in r²SCAN than its usual form) and O₂ molecules.", "Our list of phases has no other structure of this formula, so none was compared.", "The gap in r²SCAN is typically 20 to 30% too narrow, by our tests."], "structure": {"cell": {"a": 4.776, "c": 9.473}, "sites": [["Zr", "4e", 0, 0, 0.3327], ["Ti", "2a", 0, 0, 0], ["O", "4f", 0.2951, 0.2951, 0], ["O", "8j", 0.3099, 0.3099, 0.3425]], "relaxed_in": "r²SCAN", "before_relaxation": {"source": "a calculated one from the Alexandria database", "space_group": "P4_2/mnm", "cell": {"a": 4.837, "c": 9.546}, "sites": [["Zr", "4e", 0, 0, 0.3328], ["Ti", "2a", 0, 0, 0], ["O", "4f", 0.2947, 0.2947, 0], ["O", "8j", 0.31, 0.31, 0.3429]]}}, "values": {"formation_energy_eV_per_atom": -3.537, "energy_above_hull_meV_per_atom": 66, "cohesive_energy_eV_per_atom": 7.22, "band_gap_eV": 2.99, "gap_is_direct": false, "least_direct_gap_eV": 3.04, "density_g_per_cm3": 5.01, "volume_Å3_per_atom": 12.01, "magnetic_order": "none", "dimensions_of_bonding": 3, "is_polar": false, "nearest_neighbours_Å": {"Ti–O": 1.97, "Zr–O": 2.1}, "neighbours": {"Zr": "6 O at 2.10 Å [ZrO₆ octahedron, angles 75 to 101°]", "Ti": "6 O (4 at 1.97 and 2 at 1.99 Å) [TiO₆ octahedron, angles 81 to 99°]", "O1": "1 Ti at 1.99 Å and 2 Zr at 2.10 Å", "O2": "1 Ti at 1.97 Å and 2 Zr at 2.10 Å"}, "shortest_distances_of_other_pairs_Å": {"Zr–Ti": 3.15, "Zr–Zr": 3.17}, "lowest_mixture_of_other_formulas": [{"formula": "ZrO2", "space_group": "P2_1/c", "share_of_atoms": 0.667, "formation_energy_eV_per_atom": -3.742, "structure_is_from": "the Materials Project"}, {"formula": "TiO2", "space_group": "I4_1/amd", "share_of_atoms": 0.333, "formation_energy_eV_per_atom": -3.326, "structure_is_from": "the Materials Project"}], "energy_above_that_mixture_meV_per_atom": 66}, "notes_on_the_results": {"notes": ["Through its 6 O, Zr shares edges with 1 Zr and 1 Ti, and corners with 4 Zr (Zr–O–Zr 125°) and 4 Ti. Through its 6 O, Ti shares edges with 2 Zr, and corners with 8 Zr.", "The TiO₂ in the mixture lies 14 meV per atom below its usual form, which is in space group P4_2/mnm (COD 9001681).", "No moments survive from a start with parallel spins.", "The band gap is indirect, from Γ to a point near k = (0.25, 0, 0). The least direct gap lies at Γ. Here k is in the reciprocal axes of the conventional cell."]}, "run_times": {"relaxation_and_ground_state": ["The learned potential PET-MAD, first guess at the structure, which DFT may not use (18 atoms): 13 s on 4 vCPUs (AMD EPYC).", "r²SCAN single point (18 atoms, 75 k-points, spin-polarised): 11 s on 4 vCPUs (Intel Xeon Platinum 8488C).", "r²SCAN single point (18 atoms, 192 k-points): 4 s on 16 vCPUs (AMD EPYC).", "r²SCAN relaxation (18 atoms, 75 k-points, 5 steps): 7 s on 4 vCPUs (AMD EPYC 9R45).", "r²SCAN single point with band energies, 2 runs (18 atoms, 75 k-points): 12 s (bands at 24 k-points) and 13 s (bands at 46 k-points) on 4 vCPUs (Intel Xeon).", "Together these used 4.8 vCPU-minutes."]}}